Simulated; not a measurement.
{"material": "WIr on Si(110)", "family": "metallic compounds on silicon and germanium", "design": {"semiconductor": "Si", "face": "(110)", "contact": "WIr"}, "name": "WIr on Si(110)", "semiconductor": "Si", "semiconductor_face": "(110)", "contact": "WIr", "contact_structure": "relaxed from COD 1523681", "contact_space_group": "Pmma", "spin": "none, so any magnetic order is left out", "terminating_element": null, "segregated_element": null, "method": "Periodic cells of alternating semiconductor and contact, each with two interfaces and its own orientation of the contact, which takes the strain. The learned potential PET-MAD chose each cell's endings and arrangement. Our DFT code then relaxed all but the semiconductor's middle in r²SCAN (PAW, 480 eV). A barrier joins r²SCAN's Fermi level to the bulk's HSE06 band edges through the electrostatic potential in that middle, with spin–orbit coupling in the valence edge. It and the interface energy are means of the cell's two interfaces. The interface energy is against the bulk semiconductor and the strained contact, whose strain energy is the learned potential's, at the chemical potentials given, which are in the middle of any range that is left free, and against the pure element for any added atoms. That with no reservoir has each cell at the potentials that favour it least, of those that the two crystals allow. A relaxation has settled once its forces are under 0.12 eV/Å and the next step promises under 0.03 eV, or once they are under 0.35 eV/Å and two steps have gained under 0.03 eV.", "check_against_measurements": {"summary": "This method failed its comparison with measurements on such contacts. Against published barriers of 12 compound contacts on Si and Ge, half of them sputtered nitrides and most with one reading, it was 0.30 eV off (root mean square). The difference between two contacts was 0.36 eV off, which is worse than the 0.26 eV of predicting none, and had the right sign in only 7 of 18 pairs that differ by 0.2 eV or more. Three of the nitrides, including the worst miss, had an amorphous layer at the interface, which the calculation lacks, but it fails without them too. SiGe and interface energies are unchecked. So these values are this method's, and aren't known to be a real contact's.", "properties": {}}, "notes": ["every interface is clean and at 0 K; the search lets the outer 3 to 4 Å of each crystal mix, which for a reactive metal can take up most or all of the contact, as that may be only 11 Å thick", "the search is short and can miss the lowest arrangement, and the barriers have no image lowering or band bending", "the k-mesh is shifted to leave out the zone's centre, so states at a band's very edge aren't sampled; a negative barrier means that the Fermi level lies in the band, and its size is rough", "VASP supplied the band edges' small steps from the k-mesh to the true extrema, and the spin–orbit shift"], "caution": "Some of these results are doubtful; see the notes after them.", "electron_barrier_eV": 0.5, "hole_barrier_eV": 0.62, "hse06_band_gap_eV": 1.12, "interface_energy_J_per_m2": -0.1, "interface_energy_with_no_reservoir_J_per_m2": 0.35, "values_are": "means over the cells", "cells_without_a_result": 0, "barrier_standard_error_eV": 0.1, "barrier_standard_error_is": "from these cells' scatter", "chemical_potentials_against_the_elements_eV": {"Si": 0.0, "W": -0.3, "Ir": -0.3}, "cells": [{"contact_face": "(001)", "contact_strains_percent": [5.2, 0.8], "area_angstrom2": 104.6, "formula": "Ir50Si140W32", "electron_barrier_eV": 0.44, "hole_barrier_eV": 0.68, "interface_energy_J_per_m2": 0.16, "rough_electron_barriers_at_the_semiconductors_upper_and_lower_faces_from_the_field_in_its_middle_eV": [0.33, 0.55], "depth_of_the_deepest_atom_whose_bonding_differs_from_the_bulks_angstrom": 5.8, "k_mesh": [4, 2, 1], "largest_force_eV_per_angstrom": 0.095, "relaxation_settled": true, "thickest_mixed_layer_angstrom": 2.8, "contact_atoms": 82, "contact_atoms_over_3.6_angstrom_from_the_semiconductors": 32, "structure_from_the_learned_potential": {"lattice_angstrom": [[-7.693, 5.44, 0.0], [-3.846, -10.879, 0.0], [-0.964, 1.987, 36.943]], "species": ["W", "W", "W", "W", "W", "W", "W", "W", "Ir", "Ir", "Ir", "Ir", "Ir", "Ir", "Ir", "Ir", "Si", "Si", "Si", "Si", "Si", "Ir", "Ir", "Si", "Ir", "Ir", "Si", "Si", "Si", "Ir", "Si", "Ir", "Si", "Si", "Ir", "Ir", "Si", "Si", "Si", "Si", "Si", "Si", "Si", "Si", "Si", "Si", "Si", "Si", "Si", "Si", "Si", "Si", "Si", "Si", "Si", "Si", "Si", "Si", "Si", "Si", "Si", "Si", "Si", "Si", "Si", "Si", "Si", "Si", "Si", "Si", "Si", "Si", "Si", "Si", "Si", "Si", "Si", "Si", "Si", "Si", "Si", "Si", "Si", "Si", "Si", "Si", "Si", "Si", "Si", "Si", "Si", "Si", "Si", "Si", "Si", "Si", "Si", "Si", "Si", "Si", "Si", "Si", "Si", "Si", "Si", "Si", "Si", "Si", "Si", "Si", "Si", "Si", "Si", "Si", "Si", "Si", "Si", "Si", "Si", "Si", "Si", "Si", "Si", "Si", "Si", "Si", "Si", "Si", "Si", "Si", "Si", "Si", "Si", "Si", "Si", "Si", "Si", "Si", "Si", "Si", "Si", "Si", "Si", "Si", "Si", "Si", "Si", "Si", "Si", "Ir", "Si", "Si", "Si", "Si", "Ir", "Ir", "Ir", "Si", "Ir", "Si", "Si", "Si", "Si", "Si", "Si", "Ir", "Si", "Ir", "Ir", "Ir", "Ir", "Si", "Si", "Si", "Ir", "Ir", "Ir", "Ir", "Ir", "Ir", "Ir", "Ir", "W", "W", "W", "W", "W", "W", "W", "W", "W", "W", "W", "W", "W", "W", "W", "W", "Ir", "Ir", "Ir", "Ir", "Ir", "Ir", "Ir", "Ir", "Ir", "Ir", "Ir", "Ir", "Ir", "Ir", "Ir", "Ir", "W", "W", "W", "W", "W", "W", "W", "W"], "cartesian_positions_angstrom": [[-5.648, -2.479, -14.391], [-4.558, 0.342, -14.357], [-0.253, -1.03, -14.266], [-2.188, -6.391, -14.268], [-3.222, -9.288, -14.234], [-7.45, -7.775, -14.207], [-6.561, -5.09, -14.192], [-1.226, -3.714, -14.158], [-3.048, -1.686, -13.619], [-7.158, -0.363, -13.574], [-1.994, 0.984, -13.573], [-6.111, 2.293, -13.548], [-3.913, -4.341, -13.494], [-9.223, -5.832, -13.423], [-8.283, -2.973, -13.471], [-4.843, -7.158, -13.387], [-5.112, -1.225, -12.244], [-2.791, -7.745, -12.131], [-1.325, -1.859, -11.963], [-7.617, 1.485, -11.956], [-2.094, -5.208, -11.912], [-6.123, -3.473, -11.805], [-3.925, -10.752, -11.705], [-6.142, -8.481, -11.675], [-6.954, -6.274, -11.705], [-4.243, 0.947, -11.606], [-8.487, -4.486, -11.582], [-5.132, 3.24, -11.503], [-4.651, -5.474, -11.538], [-3.532, -2.754, -11.064], [-7.964, -2.048, -10.995], [-7.16, 3.029, -10.143], [-1.833, 0.793, -10.031], [-3.619, -0.714, -9.91], [-8.052, 0.132, -10.027], [-9.935, -3.355, -10.112], [-5.808, 1.033, -9.788], [-1.717, -3.165, -9.725], [-5.146, -3.719, -9.51], [-10.789, -5.538, -9.487], [-6.7, -5.675, -9.432], [-3.828, -7.725, -8.713], [-8.66, -4.81, -8.649], [-4.174, -5.541, -8.189], [-1.927, -5.008, -8.283], [-5.763, -8.748, -7.959], [-7.684, -1.12, -7.877], [-5.679, 2.568, -7.882], [-3.906, -1.232, -7.611], [-7.596, 4.016, -7.664], [-7.484, -7.104, -7.714], [-5.801, -2.553, -7.618], [-9.414, -2.733, -7.702], [-1.958, -2.545, -7.444], [-5.862, -4.007, -5.763], [-5.767, 1.396, -5.795], [-1.937, -4.127, -5.717], [-5.685, -9.594, -5.774], [-9.535, -4.129, -5.783], [-3.835, 0.073, -5.705], [-7.64, -5.561, -5.837], [0.095, -0.031, -5.75], [-3.963, -5.343, -5.794], [-7.666, 0.011, -5.774], [-3.846, -1.36, -3.846], [-7.693, -6.8, -3.846], [-7.693, 4.08, -3.846], [-3.846, -6.8, -3.846], [-7.693, -1.36, -3.846], [-5.77, -8.159, -3.846], [-5.77, -2.72, -3.846], [-9.616, -2.72, -3.846], [-1.923, -2.72, -3.846], [-5.77, 2.72, -3.846], [-5.77, -9.519, -1.923], [-5.77, -4.08, -1.923], [-9.616, -4.08, -1.923], [-1.923, -4.08, -1.923], [-5.77, 1.36, -1.923], [-3.846, -5.44, -1.923], [-3.846, 0.0, -1.923], [-7.693, 0.0, -1.923], [0.0, 0.0, -1.923], [-7.693, -5.44, -1.923], [-3.846, -6.8, 0.0], [-3.846, -1.36, 0.0], [-7.693, -1.36, 0.0], [-7.693, 4.08, 0.0], [-7.693, -6.8, 0.0], [-1.923, -2.72, 0.0], [-5.77, -8.159, 0.0], [-5.77, 2.72, 0.0], [-9.616, -2.72, 0.0], [-5.77, -2.72, 0.0], [-1.923, -4.08, 1.923], [-5.77, -9.519, 1.923], [-5.77, 1.36, 1.923], [-9.616, -4.08, 1.923], [-5.77, -4.08, 1.923], [0.0, 0.0, 1.923], [-3.846, -5.44, 1.923], [-7.693, -5.44, 1.923], [-7.693, 0.0, 1.923], [-3.846, 0.0, 1.923], [-7.693, 4.08, 3.846], [-3.846, -6.8, 3.846], [-7.693, -6.8, 3.846], [-7.693, -1.36, 3.846], [-3.846, -1.36, 3.846], [-9.616, -2.72, 3.846], [-1.923, -2.72, 3.846], [-5.77, -2.72, 3.846], [-5.77, 2.72, 3.846], [-5.77, -8.159, 3.846], [-9.623, -4.075, 5.784], [-1.911, -4.105, 5.765], [-5.805, -4.064, 5.792], [-5.749, 1.355, 5.751], [-5.776, -9.519, 5.787], [-7.676, 0.007, 5.77], [-0.01, -0.009, 5.784], [-3.839, -0.016, 5.747], [-7.702, -5.437, 5.78], [-3.87, -5.42, 5.756], [-3.856, -1.513, 7.55], [-5.733, 2.746, 7.643], [-9.601, -2.612, 7.659], [-3.898, -6.792, 7.662], [-7.681, 4.032, 7.691], [-5.806, -8.166, 7.731], [-1.912, -2.794, 7.712], [-7.694, -6.759, 7.73], [-7.692, -1.274, 7.746], [-5.838, -2.742, 7.759], [-3.744, -0.198, 9.426], [-5.572, 1.246, 9.421], [-11.425, -5.353, 9.492], [-9.566, -3.942, 9.547], [-1.919, 1.24, 9.58], [-4.039, -5.426, 9.567], [-7.724, 0.107, 9.724], [-7.666, -5.454, 9.72], [-2.11, -4.054, 9.738], [-5.866, -3.921, 9.844], [-6.729, 2.019, 11.31], [-4.121, -7.068, 11.306], [-7.616, 4.111, 11.388], [-4.554, -0.886, 11.476], [-2.076, -2.332, 11.418], [-9.552, -5.314, 11.495], [-7.896, -6.989, 11.524], [-7.777, -1.492, 11.582], [-9.799, -2.713, 11.73], [-5.762, -8.779, 11.773], [-4.504, 1.578, 11.801], [-5.822, -2.784, 11.968], [-8.548, 0.84, 12.044], [-4.56, -4.785, 12.198], [-3.364, -1.626, 13.352], [-4.55, -9.964, 13.452], [-2.723, -4.658, 13.613], [-7.601, -3.074, 13.655], [-8.424, -5.701, 13.648], [-4.65, -6.934, 13.654], [-5.648, 2.432, 13.681], [-6.952, -7.716, 13.704], [-1.169, -2.633, 13.743], [-7.098, 4.36, 13.796], [-9.976, -3.848, 13.883], [-9.212, -1.245, 13.932], [-6.062, -5.0, 14.012], [-7.501, 0.318, 14.051], [-3.85, 0.588, 14.023], [-5.189, -2.679, 14.31], [-1.766, -0.355, 15.357], [-4.63, -8.548, 15.456], [-2.698, -3.193, 15.552], [-3.704, -5.829, 15.56], [-5.916, 0.958, 15.538], [-7.016, -1.758, 15.65], [-8.946, -7.162, 15.648], [-8.042, -4.444, 15.786], [-6.312, -6.536, 16.304], [-7.745, 3.037, 16.273], [-4.328, -1.118, 16.303], [-9.737, -2.431, 16.328], [-10.688, -5.15, 16.309], [-8.764, 0.23, 16.365], [-3.33, 1.715, 16.342], [-5.378, -3.904, 16.486], [-5.093, -9.935, 17.916], [-8.476, -5.837, 18.015], [-2.189, -1.765, 17.91], [-5.586, 2.317, 17.958], [-3.172, -4.46, 17.998], [-6.534, -0.387, 17.972], [-4.169, -7.189, 17.955], [-7.54, -3.083, 18.022], [-10.171, -3.795, 18.684], [-5.846, -5.163, 18.731], [-7.272, 4.346, 18.631], [-6.779, -7.875, 18.669], [-8.22, 1.652, 18.652], [-3.888, 0.271, 18.617], [-9.217, -1.072, 18.678], [-4.86, -2.418, 18.672], [-4.615, -8.566, 20.363], [-8.006, -4.48, 20.412], [-1.726, -0.419, 20.329], [-8.96, -7.202, 20.356], [-2.704, -3.093, 20.348], [-6.059, 0.96, 20.316], [-3.682, -5.839, 20.388], [-7.037, -1.769, 20.342], [-10.632, -5.163, 21.058], [-6.314, -6.521, 21.097], [-7.804, 2.994, 21.048], [-3.376, 1.618, 21.005], [-8.757, 0.3, 21.017], [-4.338, -1.064, 21.028], [-9.681, -2.436, 21.105], [-5.379, -3.793, 21.111]]}, "structure_relaxed_in_r2scan": {"lattice_angstrom": [[-7.693, 5.44, 0.0], [-3.846, -10.879, 0.0], [-0.868, 1.95, 36.993]], "species": ["W", "W", "W", "W", "W", "W", "W", "W", "Ir", "Ir", "Ir", "Ir", "Ir", "Ir", "Ir", "Ir", "Si", "Si", "Si", "Si", "Si", "Ir", "Ir", "Si", "Ir", "Ir", "Si", "Si", "Si", "Ir", "Si", "Ir", "Si", "Si", "Ir", "Ir", "Si", "Si", "Si", "Si", "Si", "Si", "Si", "Si", "Si", "Si", "Si", "Si", "Si", "Si", "Si", "Si", "Si", "Si", "Si", "Si", "Si", "Si", "Si", "Si", "Si", "Si", "Si", "Si", "Si", "Si", "Si", "Si", "Si", "Si", "Si", "Si", "Si", "Si", "Si", "Si", "Si", "Si", "Si", "Si", "Si", "Si", "Si", "Si", "Si", "Si", "Si", "Si", "Si", "Si", "Si", "Si", "Si", "Si", "Si", "Si", "Si", "Si", "Si", "Si", "Si", "Si", "Si", "Si", "Si", "Si", "Si", "Si", "Si", "Si", "Si", "Si", "Si", "Si", "Si", "Si", "Si", "Si", "Si", "Si", "Si", "Si", "Si", "Si", "Si", "Si", "Si", "Si", "Si", "Si", "Si", "Si", "Si", "Si", "Si", "Si", "Si", "Si", "Si", "Si", "Si", "Si", "Si", "Si", "Si", "Si", "Si", "Si", "Si", "Ir", "Si", "Si", "Si", "Si", "Ir", "Ir", "Ir", "Si", "Ir", "Si", "Si", "Si", "Si", "Si", "Si", "Ir", "Si", "Ir", "Ir", "Ir", "Ir", "Si", "Si", "Si", "Ir", "Ir", "Ir", "Ir", "Ir", "Ir", "Ir", "Ir", "W", "W", "W", "W", "W", "W", "W", "W", "W", "W", "W", "W", "W", "W", "W", "W", "Ir", "Ir", "Ir", "Ir", "Ir", "Ir", "Ir", "Ir", "Ir", "Ir", "Ir", "Ir", "Ir", "Ir", "Ir", "Ir", "W", "W", "W", "W", "W", "W", "W", "W"], "cartesian_positions_angstrom": [[-5.762, -2.425, -14.376], [-4.643, 0.394, -14.354], [-0.339, -0.944, -14.287], [-2.292, -6.368, -14.29], [-3.321, -9.206, -14.234], [-7.54, -7.694, -14.255], [-6.67, -5.009, -14.208], [-1.347, -3.679, -14.226], [-3.177, -1.641, -13.606], [-7.276, -0.323, -13.555], [-2.104, 1.028, -13.584], [-6.177, 2.329, -13.602], [-4.045, -4.295, -13.551], [-9.352, -5.742, -13.464], [-8.334, -2.896, -13.503], [-4.942, -7.096, -13.452], [-5.281, -1.182, -12.201], [-2.936, -7.456, -12.046], [-1.447, -1.758, -11.968], [-7.726, 1.545, -12.074], [-2.236, -5.021, -11.986], [-6.204, -3.467, -11.813], [-4.047, -10.675, -11.705], [-6.231, -8.449, -11.718], [-7.068, -6.261, -11.754], [-4.234, 0.85, -11.462], [-8.561, -4.417, -11.63], [-5.149, 3.176, -11.554], [-4.734, -5.506, -11.582], [-3.618, -2.783, -11.059], [-8.035, -2.001, -11.063], [-7.263, 3.052, -10.285], [-1.962, 0.816, -10.036], [-3.651, -0.795, -9.842], [-8.04, 0.224, -10.083], [-10.039, -3.298, -10.16], [-5.836, 1.179, -9.741], [-1.758, -3.173, -9.78], [-5.238, -3.804, -9.516], [-10.892, -5.529, -9.513], [-6.853, -5.719, -9.466], [-3.897, -7.706, -8.714], [-8.77, -4.724, -8.763], [-4.112, -5.505, -8.187], [-1.867, -5.022, -8.254], [-5.796, -8.779, -7.936], [-7.665, -1.116, -7.903], [-5.671, 2.562, -7.787], [-3.917, -1.273, -7.562], [-7.582, 4.02, -7.667], [-7.47, -7.128, -7.698], [-5.811, -2.59, -7.62], [-9.449, -2.668, -7.75], [-1.948, -2.565, -7.468], [-5.858, -4.022, -5.746], [-5.761, 1.366, -5.75], [-1.924, -4.133, -5.7], [-5.673, -9.614, -5.753], [-9.531, -4.113, -5.824], [-3.822, 0.064, -5.688], [-7.638, -5.561, -5.83], [0.105, -0.04, -5.746], [-3.944, -5.337, -5.79], [-7.662, -0.012, -5.784], [-3.846, -1.36, -3.846], [-7.693, -6.8, -3.846], [-7.693, 4.08, -3.846], [-3.846, -6.8, -3.846], [-7.693, -1.36, -3.846], [-5.77, -8.159, -3.846], [-5.77, -2.72, -3.846], [-9.616, -2.72, -3.846], [-1.923, -2.72, -3.846], [-5.77, 2.72, -3.846], [-5.77, -9.519, -1.923], [-5.77, -4.08, -1.923], [-9.616, -4.08, -1.923], [-1.923, -4.08, -1.923], [-5.77, 1.36, -1.923], [-3.846, -5.44, -1.923], [-3.846, 0.0, -1.923], [-7.693, 0.0, -1.923], [0.0, 0.0, -1.923], [-7.693, -5.44, -1.923], [-3.846, -6.8, 0.0], [-3.846, -1.36, 0.0], [-7.693, -1.36, 0.0], [-7.693, 4.08, 0.0], [-7.693, -6.8, 0.0], [-1.923, -2.72, 0.0], [-5.77, -8.159, 0.0], [-5.77, 2.72, 0.0], [-9.616, -2.72, 0.0], [-5.77, -2.72, 0.0], [-1.923, -4.08, 1.923], [-5.77, -9.519, 1.923], [-5.77, 1.36, 1.923], [-9.616, -4.08, 1.923], [-5.77, -4.08, 1.923], [0.0, 0.0, 1.923], [-3.846, -5.44, 1.923], [-7.693, -5.44, 1.923], [-7.693, 0.0, 1.923], [-3.846, 0.0, 1.923], [-7.693, 4.08, 3.846], [-3.846, -6.8, 3.846], [-7.693, -6.8, 3.846], [-7.693, -1.36, 3.846], [-3.846, -1.36, 3.846], [-9.616, -2.72, 3.846], [-1.923, -2.72, 3.846], [-5.77, -2.72, 3.846], [-5.77, 2.72, 3.846], [-5.77, -8.159, 3.846], [-9.615, -4.088, 5.786], [-1.901, -4.102, 5.769], [-5.794, -4.079, 5.784], [-5.759, 1.361, 5.753], [-5.777, -9.517, 5.79], [-7.674, 0.001, 5.767], [-0.01, -0.005, 5.785], [-3.846, -0.006, 5.73], [-7.692, -5.444, 5.777], [-3.853, -5.432, 5.757], [-3.86, -1.525, 7.504], [-5.747, 2.772, 7.633], [-9.582, -2.667, 7.688], [-3.872, -6.824, 7.655], [-7.68, 4.079, 7.715], [-5.803, -8.168, 7.736], [-1.901, -2.774, 7.706], [-7.699, -6.756, 7.733], [-7.682, -1.315, 7.72], [-5.831, -2.778, 7.754], [-3.782, -0.157, 9.325], [-5.612, 1.273, 9.398], [-11.425, -5.348, 9.568], [-9.573, -3.882, 9.688], [-1.929, 1.25, 9.607], [-4.02, -5.42, 9.518], [-7.724, 0.102, 9.635], [-7.661, -5.549, 9.779], [-2.085, -4.058, 9.708], [-5.88, -3.998, 9.809], [-6.646, 1.937, 11.402], [-4.152, -7.034, 11.279], [-7.591, 4.027, 11.414], [-4.508, -1.072, 11.289], [-2.06, -2.354, 11.429], [-9.521, -5.417, 11.479], [-7.87, -7.097, 11.57], [-7.772, -1.54, 11.453], [-9.863, -2.678, 11.813], [-5.753, -8.772, 11.816], [-4.402, 1.437, 11.924], [-5.868, -2.846, 11.888], [-8.484, 0.685, 11.976], [-4.467, -4.747, 12.257], [-3.479, -1.433, 13.331], [-4.546, -9.946, 13.485], [-2.593, -4.619, 13.657], [-7.613, -3.084, 13.635], [-8.382, -5.693, 13.656], [-4.658, -6.908, 13.666], [-5.69, 2.424, 13.708], [-6.946, -7.698, 13.762], [-1.301, -2.381, 13.767], [-7.087, 4.387, 13.794], [-9.968, -3.862, 13.907], [-9.234, -1.27, 13.915], [-6.02, -4.965, 14.02], [-7.482, 0.256, 14.031], [-3.864, 0.677, 14.201], [-5.206, -2.615, 14.301], [-1.746, -0.322, 15.394], [-4.644, -8.519, 15.48], [-2.74, -3.108, 15.514], [-3.719, -5.792, 15.592], [-5.98, 0.997, 15.579], [-7.054, -1.739, 15.632], [-8.953, -7.152, 15.665], [-8.03, -4.432, 15.789], [-6.331, -6.495, 16.328], [-7.739, 3.087, 16.293], [-4.37, -1.069, 16.343], [-9.738, -2.406, 16.317], [-10.698, -5.133, 16.323], [-8.796, 0.249, 16.356], [-3.34, 1.781, 16.393], [-5.42, -3.872, 16.47], [-5.096, -9.922, 17.951], [-8.47, -5.807, 18.035], [-2.198, -1.73, 17.938], [-5.599, 2.35, 17.994], [-3.187, -4.436, 17.997], [-6.554, -0.364, 17.987], [-4.156, -7.157, 17.977], [-7.522, -3.061, 18.031], [-10.191, -3.778, 18.708], [-5.839, -5.133, 18.746], [-7.271, 4.373, 18.677], [-6.791, -7.856, 18.714], [-8.249, 1.67, 18.666], [-3.895, 0.296, 18.658], [-9.238, -1.049, 18.697], [-4.868, -2.394, 18.683], [-4.624, -8.534, 20.402], [-8.02, -4.448, 20.409], [-1.734, -0.388, 20.361], [-8.955, -7.18, 20.381], [-2.716, -3.07, 20.369], [-6.09, 0.991, 20.353], [-3.7, -5.812, 20.408], [-7.042, -1.734, 20.357], [-10.637, -5.128, 21.068], [-6.343, -6.508, 21.123], [-7.823, 2.999, 21.059], [-3.4, 1.645, 21.049], [-8.747, 0.327, 21.031], [-4.366, -1.036, 21.062], [-9.699, -2.42, 21.136], [-5.386, -3.761, 21.12]]}}, {"contact_face": "(001)", "contact_strains_percent": [0.0, -5.7], "area_angstrom2": 104.6, "formula": "Ir56Si149W36", "electron_barrier_eV": 0.7, "hole_barrier_eV": 0.42, "interface_energy_J_per_m2": -0.29, "k_mesh": [4, 2, 1], "largest_force_eV_per_angstrom": 0.104, "relaxation_settled": true, "thickest_mixed_layer_angstrom": 3.0, "contact_atoms": 92, "contact_atoms_over_3.6_angstrom_from_the_semiconductors": 36, "structure_from_the_learned_potential": {"lattice_angstrom": [[-7.693, 5.44, 0.0], [-3.846, -10.879, 0.0], [3.41, 1.649, 39.745]], "species": ["W", "W", "W", "W", "W", "W", "W", "W", "W", "Ir", "Ir", "Ir", "Ir", "Ir", "Ir", "Ir", "Ir", "Ir", "Si", "Si", "Si", "Si", "Ir", "Ir", "Si", "Si", "Si", "Si", "Ir", "Si", "Ir", "Ir", "Si", "Ir", "Ir", "Ir", "Ir", "Si", "Si", "Ir", "Si", "Si", "Ir", "Si", "Si", "Si", "Si", "Si", "Si", "Si", "Si", "Si", "Si", "Si", "Si", "Si", "Si", "Si", "Si", "Si", "Si", "Si", "Si", "Si", "Si", "Si", "Si", "Si", "Si", "Si", "Si", "Si", "Si", "Si", "Si", "Si", "Si", "Si", "Si", "Si", "Si", "Si", "Si", "Si", "Si", "Si", "Si", "Si", "Si", "Si", "Si", "Si", "Si", "Si", "Si", "Si", "Si", "Si", "Si", "Si", "Si", "Si", "Si", "Si", "Si", "Si", "Si", "Si", "Si", "Si", "Si", "Si", "Si", "Si", "Si", "Si", "Si", "Si", "Si", "Si", "Si", "Si", "Si", "Si", "Si", "Si", "Si", "Si", "Si", "Si", "Si", "Si", "Si", "Si", "Si", "Si", "Si", "Si", "Si", "Si", "Si", "Si", "Si", "Si", "Si", "Si", "Si", "Si", "Si", "Si", "Si", "Si", "Si", "Si", "Si", "Si", "Si", "Si", "Si", "Si", "Si", "Ir", "Si", "Si", "Si", "Si", "Si", "Si", "Ir", "Ir", "Ir", "Ir", "Si", "Si", "Ir", "Si", "Si", "Ir", "Si", "Si", "Si", "Ir", "Ir", "Si", "Si", "Si", "Si", "Ir", "Ir", "Ir", "Ir", "Ir", "Ir", "Ir", "Ir", "Ir", "W", "W", "W", "W", "W", "W", "W", "W", "W", "W", "W", "W", "W", "W", "W", "W", "W", "W", "Ir", "Ir", "Ir", "Ir", "Ir", "Ir", "Ir", "Ir", "Ir", "Ir", "Ir", "Ir", "Ir", "Ir", "Ir", "Ir", "Ir", "Ir", "W", "W", "W", "W", "W", "W", "W", "W", "W"], "cartesian_positions_angstrom": [[-5.88, -3.964, -16.898], [-4.52, -6.411, -16.905], [-4.568, 2.578, -16.877], [-3.205, -8.884, -16.864], [-3.236, 0.225, -16.819], [-1.978, -2.126, -16.809], [-9.675, -5.834, -16.794], [-8.4, 0.817, -16.788], [-7.115, -1.611, -16.782], [-4.528, -1.908, -16.128], [-5.806, -8.507, -16.117], [-3.258, -4.305, -15.999], [-7.141, 2.929, -15.978], [-8.401, -3.737, -15.966], [-7.121, -6.176, -15.982], [-9.685, -1.292, -15.941], [-0.655, -0.034, -15.908], [-5.863, 0.561, -15.824], [-5.274, -5.133, -14.747], [-3.97, -7.781, -14.634], [-1.838, -3.2, -14.386], [-7.939, -0.796, -14.292], [-2.701, -0.93, -14.265], [-6.333, -2.899, -14.233], [-8.057, -7.579, -14.25], [-6.421, 4.134, -14.094], [-5.123, -0.939, -14.08], [-2.412, 1.431, -14.054], [-10.286, -4.334, -13.889], [-7.95, -4.562, -13.643], [-7.506, 1.517, -13.377], [-4.578, 1.114, -13.18], [-0.781, -0.071, -13.118], [-10.111, -1.483, -13.057], [-3.935, -4.37, -13.019], [-6.517, -6.274, -12.936], [-4.709, -8.569, -12.52], [-3.175, -2.212, -12.294], [-9.307, 0.527, -12.264], [-7.296, -1.267, -11.951], [-5.614, -3.053, -11.815], [-9.075, -3.059, -11.777], [-6.951, 4.247, -11.76], [-6.952, -8.456, -11.707], [-4.279, -6.321, -11.658], [-5.811, 2.218, -11.497], [-4.902, -0.653, -11.491], [-1.032, -2.646, -11.371], [-8.316, -6.465, -11.35], [-11.443, -5.382, -9.812], [-1.938, 1.392, -9.797], [-7.579, -0.278, -9.732], [-1.707, -4.224, -9.646], [-5.744, -4.056, -9.631], [-9.599, -3.939, -9.604], [-3.833, -5.395, -9.563], [-3.884, 0.033, -9.485], [-7.729, -5.318, -9.439], [-5.828, 1.282, -9.373], [-5.781, -8.161, -7.788], [-7.71, 4.193, -7.77], [-1.846, -2.746, -7.739], [-5.761, -2.738, -7.687], [-3.859, -6.781, -7.675], [-7.668, -1.396, -7.674], [-3.807, -1.44, -7.683], [-9.624, -2.662, -7.658], [-7.7, -6.802, -7.649], [-5.828, 2.805, -7.632], [-5.763, -4.087, -5.762], [-5.764, 1.368, -5.766], [-1.902, -4.08, -5.784], [-5.772, -9.499, -5.81], [-9.624, -4.082, -5.774], [-3.83, -0.011, -5.786], [-7.69, -5.436, -5.744], [-0.018, 0.012, -5.778], [-3.843, -5.432, -5.755], [-7.677, 0.002, -5.776], [-3.846, -1.36, -3.846], [-7.693, -6.8, -3.846], [-7.693, 4.08, -3.846], [-3.846, -6.8, -3.846], [-7.693, -1.36, -3.846], [-5.77, -8.159, -3.846], [-5.77, -2.72, -3.846], [-9.616, -2.72, -3.846], [-1.923, -2.72, -3.846], [-5.77, 2.72, -3.846], [-5.77, -9.519, -1.923], [-5.77, -4.08, -1.923], [-9.616, -4.08, -1.923], [-1.923, -4.08, -1.923], [-5.77, 1.36, -1.923], [-3.846, -5.44, -1.923], [-3.846, 0.0, -1.923], [-7.693, 0.0, -1.923], [0.0, 0.0, -1.923], [-7.693, -5.44, -1.923], [-3.846, -6.8, 0.0], [-3.846, -1.36, 0.0], [-7.693, -1.36, 0.0], [-7.693, 4.08, 0.0], [-7.693, -6.8, 0.0], [-1.923, -2.72, 0.0], [-5.77, -8.159, 0.0], [-5.77, 2.72, 0.0], [-9.616, -2.72, 0.0], [-5.77, -2.72, 0.0], [-1.923, -4.08, 1.923], [-5.77, -9.519, 1.923], [-5.77, 1.36, 1.923], [-9.616, -4.08, 1.923], [-5.77, -4.08, 1.923], [0.0, 0.0, 1.923], [-3.846, -5.44, 1.923], [-7.693, -5.44, 1.923], [-7.693, 0.0, 1.923], [-3.846, 0.0, 1.923], [-7.693, 4.08, 3.846], [-3.846, -6.8, 3.846], [-7.693, -6.8, 3.846], [-7.693, -1.36, 3.846], [-3.846, -1.36, 3.846], [-9.616, -2.72, 3.846], [-1.923, -2.72, 3.846], [-5.77, -2.72, 3.846], [-5.77, 2.72, 3.846], [-5.77, -8.159, 3.846], [-9.638, -4.042, 5.818], [-1.915, -4.102, 5.72], [-5.79, -4.128, 5.739], [-5.755, 1.383, 5.804], [-5.765, -9.512, 5.808], [-7.675, 0.02, 5.723], [0.015, 0.003, 5.77], [-3.852, 0.006, 5.762], [-7.734, -5.442, 5.793], [-3.853, -5.456, 5.792], [-1.878, -2.682, 7.565], [-7.704, -1.386, 7.577], [-3.869, -1.477, 7.581], [-5.836, -2.774, 7.634], [-7.624, 4.1, 7.702], [-7.713, -6.792, 7.742], [-5.789, -8.141, 7.763], [-9.65, -2.665, 7.764], [-3.892, -6.739, 7.788], [-5.74, 2.662, 7.817], [-1.9, -4.086, 9.392], [-7.698, -0.02, 9.443], [-3.77, -0.203, 9.511], [-11.451, -5.3, 9.549], [-1.957, 1.303, 9.654], [-3.905, -5.281, 9.691], [-5.855, -3.931, 9.682], [-5.681, 1.157, 9.712], [-9.725, -3.709, 9.907], [-7.572, -5.867, 9.91], [-1.255, -2.962, 11.308], [-8.202, -1.272, 11.327], [-7.729, -3.99, 11.344], [-7.285, 4.175, 11.367], [-5.967, -2.276, 11.366], [-6.296, -7.341, 11.423], [-3.084, -1.167, 11.603], [-4.12, -6.277, 11.813], [-5.05, 1.903, 11.898], [-8.661, -6.654, 11.903], [-10.108, -2.557, 12.022], [-2.483, 1.26, 12.082], [-8.775, 0.781, 12.984], [-4.116, -9.175, 13.21], [-6.085, -4.164, 13.21], [-4.809, -1.933, 13.396], [-7.14, -1.171, 13.458], [-2.498, -2.68, 13.491], [-0.914, -0.715, 13.512], [-10.104, -6.137, 13.589], [-3.832, 0.236, 13.642], [-8.836, -3.699, 13.697], [-3.788, -4.657, 13.702], [-6.127, 0.828, 13.825], [-2.516, -6.638, 13.978], [-7.569, -6.44, 14.046], [-7.63, 2.595, 14.148], [-6.354, -8.481, 14.164], [-6.973, -2.921, 15.163], [-10.704, -4.72, 15.348], [-4.386, -7.818, 15.426], [-5.73, -5.37, 15.444], [-3.025, -1.132, 15.463], [-8.216, -0.489, 15.482], [-5.599, 3.691, 15.606], [-1.812, -3.59, 15.599], [-4.268, 1.322, 15.699], [-5.64, -0.852, 16.266], [-4.405, -3.246, 16.247], [-9.51, -2.59, 16.319], [-8.202, -4.991, 16.332], [-8.175, 4.02, 16.362], [-3.184, -5.662, 16.356], [-1.713, 0.957, 16.387], [-6.875, 1.56, 16.458], [-6.909, -7.438, 16.473], [-6.25, -4.179, 17.925], [-4.98, 2.474, 18.111], [-4.973, -6.591, 18.018], [-3.709, 0.052, 17.994], [-3.683, -9.001, 17.982], [-7.528, -1.752, 17.935], [-2.43, -2.36, 17.963], [-10.107, -5.986, 17.992], [-8.841, 0.653, 18.012], [-4.99, -2.059, 18.738], [-7.553, -6.257, 18.788], [-3.712, -4.456, 18.741], [-6.259, -8.714, 18.789], [-10.106, -1.446, 18.769], [-6.265, 0.342, 18.781], [-1.135, -0.247, 18.771], [-8.824, -3.848, 18.74], [-7.553, 2.781, 18.797], [-6.903, -2.96, 20.497], [-5.622, 3.708, 20.522], [-5.635, -5.375, 20.489], [-4.337, 1.276, 20.524], [-4.349, -7.797, 20.481], [-8.182, -0.545, 20.478], [-3.065, -1.137, 20.498], [-10.752, -4.761, 20.513], [-1.789, -3.561, 20.463], [-4.365, -3.268, 21.282], [-6.935, -7.483, 21.263], [-3.087, -5.66, 21.229], [-1.785, 0.977, 21.308], [-9.476, -2.642, 21.271], [-5.608, -0.837, 21.291], [-8.179, 3.978, 21.269], [-8.186, -5.052, 21.309], [-6.886, 1.574, 21.272]]}, "structure_relaxed_in_r2scan": {"lattice_angstrom": [[-7.693, 5.44, 0.0], [-3.846, -10.879, 0.0], [3.344, 1.656, 39.775]], "species": ["W", "W", "W", "W", "W", "W", "W", "W", "W", "Ir", "Ir", "Ir", "Ir", "Ir", "Ir", "Ir", "Ir", "Ir", "Si", "Si", "Si", "Si", "Ir", "Ir", "Si", "Si", "Si", "Si", "Ir", "Si", "Ir", "Ir", "Si", "Ir", "Ir", "Ir", "Ir", "Si", "Si", "Ir", "Si", "Si", "Ir", "Si", "Si", "Si", "Si", "Si", "Si", "Si", "Si", "Si", "Si", "Si", "Si", "Si", "Si", "Si", "Si", "Si", "Si", "Si", "Si", "Si", "Si", "Si", "Si", "Si", "Si", "Si", "Si", "Si", "Si", "Si", "Si", "Si", "Si", "Si", "Si", "Si", "Si", "Si", "Si", "Si", "Si", "Si", "Si", "Si", "Si", "Si", "Si", "Si", "Si", "Si", "Si", "Si", "Si", "Si", "Si", "Si", "Si", "Si", "Si", "Si", "Si", "Si", "Si", "Si", "Si", "Si", "Si", "Si", "Si", "Si", "Si", "Si", "Si", "Si", "Si", "Si", "Si", "Si", "Si", "Si", "Si", "Si", "Si", "Si", "Si", "Si", "Si", "Si", "Si", "Si", "Si", "Si", "Si", "Si", "Si", "Si", "Si", "Si", "Si", "Si", "Si", "Si", "Si", "Si", "Si", "Si", "Si", "Si", "Si", "Si", "Si", "Si", "Si", "Si", "Si", "Si", "Si", "Ir", "Si", "Si", "Si", "Si", "Si", "Si", "Ir", "Ir", "Ir", "Ir", "Si", "Si", "Ir", "Si", "Si", "Ir", "Si", "Si", "Si", "Ir", "Ir", "Si", "Si", "Si", "Si", "Ir", "Ir", "Ir", "Ir", "Ir", "Ir", "Ir", "Ir", "Ir", "W", "W", "W", "W", "W", "W", "W", "W", "W", "W", "W", "W", "W", "W", "W", "W", "W", "W", "Ir", "Ir", "Ir", "Ir", "Ir", "Ir", "Ir", "Ir", "Ir", "Ir", "Ir", "Ir", "Ir", "Ir", "Ir", "Ir", "Ir", "Ir", "W", "W", "W", "W", "W", "W", "W", "W", "W"], "cartesian_positions_angstrom": [[-5.831, -3.989, -16.901], [-4.446, -6.469, -16.942], [-4.472, 2.476, -16.894], [-3.131, -8.964, -16.927], [-3.131, 0.179, -16.804], [-1.872, -2.155, -16.795], [-9.554, -5.914, -16.862], [-8.326, 0.807, -16.808], [-7.047, -1.635, -16.808], [-4.464, -1.932, -16.13], [-5.678, -8.545, -16.123], [-3.222, -4.35, -16.021], [-7.01, 2.888, -15.961], [-8.354, -3.775, -15.966], [-7.034, -6.23, -16.012], [-9.628, -1.344, -15.984], [-0.512, -0.079, -15.842], [-5.816, 0.529, -15.825], [-5.292, -5.107, -14.72], [-3.834, -7.958, -14.646], [-1.9, -3.24, -14.343], [-7.93, -0.822, -14.271], [-2.659, -0.916, -14.229], [-6.323, -2.886, -14.208], [-8.254, -7.612, -14.366], [-6.592, 4.257, -14.11], [-5.076, -0.959, -14.116], [-2.45, 1.465, -14.064], [-10.202, -4.29, -13.601], [-7.898, -4.638, -13.758], [-7.498, 1.529, -13.391], [-4.616, 1.093, -13.205], [-0.847, -0.033, -12.971], [-10.135, -1.481, -13.071], [-3.881, -4.402, -13.054], [-6.578, -6.391, -13.022], [-4.745, -8.557, -12.482], [-3.201, -2.233, -12.302], [-9.255, 0.51, -12.263], [-7.377, -1.317, -11.896], [-5.62, -3.08, -11.83], [-9.169, -3.014, -11.664], [-6.953, 4.197, -11.759], [-7.014, -8.474, -11.698], [-4.337, -6.294, -11.688], [-5.768, 2.201, -11.477], [-4.949, -0.696, -11.496], [-1.091, -2.669, -11.342], [-8.314, -6.482, -11.36], [-11.454, -5.415, -9.802], [-1.94, 1.368, -9.816], [-7.617, -0.279, -9.707], [-1.749, -4.237, -9.599], [-5.756, -4.044, -9.629], [-9.638, -3.939, -9.542], [-3.862, -5.413, -9.57], [-3.902, 0.009, -9.503], [-7.744, -5.306, -9.457], [-5.848, 1.264, -9.364], [-5.79, -8.184, -7.8], [-7.724, 4.18, -7.765], [-1.864, -2.751, -7.718], [-5.778, -2.732, -7.682], [-3.885, -6.785, -7.67], [-7.679, -1.388, -7.657], [-3.821, -1.44, -7.681], [-9.639, -2.65, -7.62], [-7.699, -6.808, -7.667], [-5.833, 2.803, -7.636], [-5.771, -4.088, -5.762], [-5.768, 1.371, -5.764], [-1.912, -4.086, -5.772], [-5.782, -9.5, -5.809], [-9.632, -4.09, -5.764], [-3.837, -0.009, -5.788], [-7.694, -5.442, -5.756], [-0.028, 0.01, -5.78], [-3.856, -5.433, -5.756], [-7.681, 0.008, -5.768], [-3.846, -1.36, -3.846], [-7.693, -6.8, -3.846], [-7.693, 4.08, -3.846], [-3.846, -6.8, -3.846], [-7.693, -1.36, -3.846], [-5.77, -8.159, -3.846], [-5.77, -2.72, -3.846], [-9.616, -2.72, -3.846], [-1.923, -2.72, -3.846], [-5.77, 2.72, -3.846], [-5.77, -9.519, -1.923], [-5.77, -4.08, -1.923], [-9.616, -4.08, -1.923], [-1.923, -4.08, -1.923], [-5.77, 1.36, -1.923], [-3.846, -5.44, -1.923], [-3.846, 0.0, -1.923], [-7.693, 0.0, -1.923], [0.0, 0.0, -1.923], [-7.693, -5.44, -1.923], [-3.846, -6.8, 0.0], [-3.846, -1.36, 0.0], [-7.693, -1.36, 0.0], [-7.693, 4.08, 0.0], [-7.693, -6.8, 0.0], [-1.923, -2.72, 0.0], [-5.77, -8.159, 0.0], [-5.77, 2.72, 0.0], [-9.616, -2.72, 0.0], [-5.77, -2.72, 0.0], [-1.923, -4.08, 1.923], [-5.77, -9.519, 1.923], [-5.77, 1.36, 1.923], [-9.616, -4.08, 1.923], [-5.77, -4.08, 1.923], [0.0, 0.0, 1.923], [-3.846, -5.44, 1.923], [-7.693, -5.44, 1.923], [-7.693, 0.0, 1.923], [-3.846, 0.0, 1.923], [-7.693, 4.08, 3.846], [-3.846, -6.8, 3.846], [-7.693, -6.8, 3.846], [-7.693, -1.36, 3.846], [-3.846, -1.36, 3.846], [-9.616, -2.72, 3.846], [-1.923, -2.72, 3.846], [-5.77, -2.72, 3.846], [-5.77, 2.72, 3.846], [-5.77, -8.159, 3.846], [-9.634, -4.039, 5.804], [-1.918, -4.106, 5.729], [-5.803, -4.117, 5.736], [-5.746, 1.378, 5.792], [-5.761, -9.478, 5.841], [-7.672, 0.032, 5.718], [0.012, 0.015, 5.763], [-3.835, 0.014, 5.758], [-7.734, -5.443, 5.787], [-3.865, -5.442, 5.784], [-1.867, -2.699, 7.587], [-7.704, -1.339, 7.59], [-3.864, -1.498, 7.551], [-5.85, -2.756, 7.626], [-7.617, 4.077, 7.662], [-7.718, -6.764, 7.753], [-5.772, -8.107, 7.834], [-9.646, -2.631, 7.724], [-3.875, -6.689, 7.789], [-5.728, 2.651, 7.794], [-1.886, -3.999, 9.506], [-7.678, -0.018, 9.505], [-3.744, -0.242, 9.472], [-11.461, -5.339, 9.497], [-1.944, 1.266, 9.68], [-3.895, -5.243, 9.713], [-5.876, -3.924, 9.656], [-5.642, 1.152, 9.697], [-9.735, -3.748, 9.776], [-7.993, -5.566, 9.782], [-0.914, -3.073, 11.436], [-8.275, -1.261, 11.386], [-7.719, -3.909, 11.447], [-7.076, 4.152, 11.261], [-5.972, -2.273, 11.332], [-6.288, -7.332, 11.658], [-3.088, -1.101, 11.622], [-4.081, -6.315, 11.782], [-4.937, 1.913, 11.846], [-8.546, -6.62, 11.838], [-10.132, -2.661, 11.945], [-2.408, 1.238, 12.093], [-8.724, 0.609, 13.019], [-4.078, -9.241, 13.226], [-6.052, -4.16, 13.27], [-4.772, -1.96, 13.333], [-7.058, -1.201, 13.503], [-2.496, -2.764, 13.477], [-0.88, -0.892, 13.263], [-10.045, -6.143, 13.528], [-3.778, 0.223, 13.641], [-8.856, -3.723, 13.714], [-3.75, -4.754, 13.659], [-6.071, 0.844, 13.749], [-2.517, -6.76, 13.96], [-7.507, -6.423, 14.043], [-7.564, 2.572, 14.131], [-6.303, -8.448, 14.146], [-6.942, -2.945, 15.2], [-10.734, -4.792, 15.31], [-4.362, -7.837, 15.459], [-5.69, -5.39, 15.464], [-2.972, -1.165, 15.433], [-8.184, -0.519, 15.522], [-5.588, 3.651, 15.568], [-1.761, -3.618, 15.586], [-4.249, 1.304, 15.685], [-5.61, -0.869, 16.28], [-4.36, -3.262, 16.26], [-9.493, -2.639, 16.302], [-8.201, -5.023, 16.321], [-8.169, 4.008, 16.357], [-3.146, -5.681, 16.352], [-1.709, 0.928, 16.408], [-6.849, 1.528, 16.45], [-6.904, -7.47, 16.475], [-6.234, -4.191, 17.934], [-4.963, 2.452, 18.131], [-4.959, -6.599, 18.029], [-3.675, 0.032, 17.993], [-3.674, -9.023, 17.991], [-7.511, -1.772, 17.945], [-2.399, -2.384, 17.973], [-10.088, -6.014, 17.996], [-8.807, 0.636, 18.034], [-4.965, -2.08, 18.748], [-7.543, -6.27, 18.789], [-3.688, -4.479, 18.757], [-6.247, -8.729, 18.8], [-10.091, -1.472, 18.752], [-6.239, 0.32, 18.792], [-1.117, -0.264, 18.802], [-8.81, -3.874, 18.758], [-7.532, 2.77, 18.801], [-6.884, -2.987, 20.483], [-5.606, 3.687, 20.537], [-5.616, -5.399, 20.487], [-4.318, 1.262, 20.535], [-4.324, -7.826, 20.472], [-8.168, -0.563, 20.468], [-3.051, -1.154, 20.508], [-10.731, -4.794, 20.532], [-1.765, -3.574, 20.477], [-4.331, -3.295, 21.276], [-6.916, -7.487, 21.242], [-3.068, -5.682, 21.238], [-1.752, 0.954, 21.339], [-9.465, -2.655, 21.245], [-5.611, -0.838, 21.283], [-8.159, 3.955, 21.301], [-8.168, -5.075, 21.337], [-6.879, 1.557, 21.293]]}}, {"contact_face": "(001)", "contact_strains_percent": [3.8, -6.6], "area_angstrom2": 83.7, "formula": "Ir44Si111W28", "electron_barrier_eV": 0.35, "hole_barrier_eV": 0.77, "interface_energy_J_per_m2": -0.16, "rough_electron_barriers_at_the_semiconductors_upper_and_lower_faces_from_the_field_in_its_middle_eV": [0.09, 0.62], "depth_of_the_deepest_atom_whose_bonding_differs_from_the_bulks_angstrom": 3.9, "k_mesh": [6, 2, 1], "largest_force_eV_per_angstrom": 0.077, "relaxation_settled": true, "thickest_mixed_layer_angstrom": 2.6, "contact_atoms": 72, "contact_atoms_over_3.6_angstrom_from_the_semiconductors": 30, "structure_from_the_learned_potential": {"lattice_angstrom": [[0.0, 5.44, 0.0], [-15.386, 0.0, 0.0], [-3.062, 0.234, 37.479]], "species": ["W", "W", "W", "W", "W", "W", "W", "Ir", "Ir", "Ir", "Ir", "Ir", "Ir", "Ir", "Si", "Si", "Si", "Si", "Si", "Ir", "Si", "Si", "Si", "Ir", "Ir", "Si", "Ir", "Ir", "Ir", "Ir", "Si", "Si", "Ir", "Si", "Si", "Si", "Si", "Si", "Si", "Si", "Si", "Si", "Si", "Si", "Si", "Si", "Si", "Si", "Si", "Si", "Si", "Si", "Si", "Si", "Si", "Si", "Si", "Si", "Si", "Si", "Si", "Si", "Si", "Si", "Si", "Si", "Si", "Si", "Si", "Si", "Si", "Si", "Si", "Si", "Si", "Si", "Si", "Si", "Si", "Si", "Si", "Si", "Si", "Si", "Si", "Si", "Si", "Si", "Si", "Si", "Si", "Si", "Si", "Si", "Si", "Si", "Si", "Si", "Si", "Si", "Si", "Si", "Si", "Si", "Si", "Si", "Si", "Si", "Si", "Si", "Si", "Si", "Si", "Si", "Si", "Si", "Si", "Si", "Si", "Ir", "Si", "Si", "Si", "Si", "Si", "Si", "Si", "Si", "Si", "Si", "Si", "Si", "Si", "Si", "Ir", "Ir", "Ir", "Ir", "Ir", "Ir", "Ir", "Ir", "Ir", "Ir", "Ir", "Ir", "Ir", "Ir", "W", "W", "W", "W", "W", "W", "W", "W", "W", "W", "W", "W", "W", "W", "Ir", "Ir", "Ir", "Ir", "Ir", "Ir", "Ir", "Ir", "Ir", "Ir", "Ir", "Ir", "Ir", "Ir", "W", "W", "W", "W", "W", "W", "W"], "cartesian_positions_angstrom": [[-0.591, 3.827, -16.7], [-9.538, 3.063, -16.671], [-2.852, 2.221, -16.693], [-11.644, 1.524, -16.639], [-13.86, 5.428, -16.655], [-7.264, 4.623, -16.552], [-5.028, 0.663, -16.565], [-4.991, 3.355, -15.925], [-7.282, 1.99, -15.824], [-0.68, 1.127, -15.837], [-11.694, 4.3, -15.798], [-9.474, 0.386, -15.728], [-13.844, 2.655, -15.702], [-2.802, 4.857, -15.67], [-1.596, 2.977, -14.459], [-8.773, 3.886, -14.422], [-12.616, 0.933, -14.317], [-6.631, 0.408, -14.279], [-15.304, 5.022, -14.193], [-10.587, 2.275, -14.05], [-4.06, 0.709, -14.053], [-6.174, 3.483, -13.972], [-12.716, 3.698, -13.746], [-3.81, 2.977, -13.342], [-1.776, 0.828, -13.178], [-9.835, 0.224, -12.991], [-14.999, 2.961, -12.984], [-7.873, 2.243, -12.96], [-13.74, 0.17, -12.457], [-5.47, 5.076, -12.362], [-5.63, 2.06, -11.93], [-7.908, 4.536, -11.859], [-11.396, 4.068, -11.84], [-3.095, 4.764, -11.824], [-0.572, 4.747, -11.702], [-1.815, 2.586, -11.622], [-13.134, 2.386, -11.523], [-9.747, 2.526, -11.494], [-11.534, 5.226, -9.754], [-5.754, 1.36, -9.685], [-3.782, 0.056, -9.654], [-7.713, 5.422, -9.648], [-0.045, 0.101, -9.56], [-9.679, 1.247, -9.53], [-13.385, 1.249, -9.519], [-1.925, 1.522, -9.512], [-3.848, 4.115, -7.724], [-5.756, 2.73, -7.734], [-7.694, 4.047, -7.734], [-15.36, 4.085, -7.698], [-11.527, 4.05, -7.705], [-9.623, 2.687, -7.678], [-13.44, 2.706, -7.664], [-1.924, 2.804, -7.602], [-13.453, 1.354, -5.751], [-9.607, 1.343, -5.757], [-5.773, 1.376, -5.791], [-1.923, 1.358, -5.753], [-11.533, -0.012, -5.784], [-7.684, -0.015, -5.794], [-3.859, 0.016, -5.779], [0.011, 0.007, -5.768], [-11.539, 4.08, -3.846], [-7.693, 4.08, -3.846], [-3.846, 4.08, -3.846], [0.0, 4.08, -3.846], [-9.616, 2.72, -3.846], [-5.77, 2.72, -3.846], [-1.923, 2.72, -3.846], [-13.462, 2.72, -3.846], [-9.616, 1.36, -1.923], [-5.77, 1.36, -1.923], [-1.923, 1.36, -1.923], [-13.462, 1.36, -1.923], [-7.693, 0.0, -1.923], [-3.846, 0.0, -1.923], [0.0, 0.0, -1.923], [-11.539, 0.0, -1.923], [-7.693, 4.08, 0.0], [-3.846, 4.08, 0.0], [0.0, 4.08, 0.0], [-11.539, 4.08, 0.0], [-5.77, 2.72, 0.0], [-1.923, 2.72, 0.0], [-13.462, 2.72, 0.0], [-9.616, 2.72, 0.0], [-5.77, 1.36, 1.923], [-1.923, 1.36, 1.923], [-13.462, 1.36, 1.923], [-9.616, 1.36, 1.923], [-3.846, 0.0, 1.923], [0.0, 0.0, 1.923], [-11.539, 0.0, 1.923], [-7.693, 0.0, 1.923], [-3.846, 4.08, 3.846], [0.0, 4.08, 3.846], [-11.539, 4.08, 3.846], [-7.693, 4.08, 3.846], [-1.923, 2.72, 3.846], [-13.462, 2.72, 3.846], [-9.616, 2.72, 3.846], [-5.77, 2.72, 3.846], [-1.941, 1.37, 5.787], [-13.457, 1.343, 5.767], [-9.62, 1.355, 5.771], [-5.762, 1.344, 5.741], [-0.019, 0.037, 5.724], [-11.536, -0.016, 5.785], [-7.693, 0.013, 5.766], [-3.843, -0.018, 5.788], [-5.783, 2.719, 7.632], [-13.554, 2.745, 7.649], [-9.596, 2.733, 7.678], [-7.696, 4.076, 7.671], [-0.093, 4.165, 7.654], [-11.576, 4.033, 7.706], [-3.846, 4.061, 7.722], [-1.942, 2.675, 7.756], [-5.878, 1.25, 9.452], [-15.068, 2.402, 9.52], [-11.347, 5.435, 9.57], [-0.07, 0.041, 9.58], [-9.532, 1.423, 9.621], [-4.037, 5.318, 9.711], [-7.708, 5.158, 9.779], [-12.695, 1.936, 9.836], [-2.062, 1.479, 9.827], [-5.905, 2.522, 11.446], [-3.635, 3.793, 11.472], [-10.204, 4.59, 11.564], [-12.485, 3.487, 11.574], [-14.544, 1.501, 11.596], [-1.516, 5.321, 11.592], [-8.164, 1.261, 11.661], [-14.666, 4.487, 11.654], [-5.97, 5.414, 11.671], [-8.003, 3.678, 11.79], [-3.624, 1.339, 11.772], [-1.445, 2.929, 11.78], [-12.354, 0.468, 11.821], [-10.344, 2.233, 11.832], [-4.831, 3.317, 13.48], [-9.208, 0.187, 13.526], [-13.588, 2.509, 13.515], [-0.424, 0.922, 13.53], [-2.629, 4.809, 13.583], [-6.981, 1.753, 13.632], [-11.388, 4.053, 13.682], [-2.603, 2.137, 14.304], [-13.598, 5.241, 14.338], [-4.793, 0.575, 14.323], [-7.002, 4.477, 14.344], [-9.181, 2.902, 14.358], [-11.39, 1.347, 14.374], [-0.39, 3.66, 14.337], [-5.912, 2.518, 15.996], [-3.716, 4.056, 15.969], [-8.113, 0.958, 16.0], [-12.506, 3.29, 16.02], [-10.298, 4.845, 16.024], [-14.697, 1.72, 15.978], [-1.513, 0.175, 15.964], [-3.709, 1.348, 16.744], [-1.51, 2.901, 16.731], [-5.904, 5.237, 16.754], [-10.306, 2.124, 16.79], [-8.102, 3.687, 16.781], [-12.506, 0.574, 16.779], [-14.706, 4.454, 16.769], [-4.817, 3.278, 18.435], [-2.609, 4.832, 18.402], [-7.015, 1.725, 18.445], [-11.408, 4.072, 18.463], [-9.218, 0.18, 18.486], [-13.619, 2.515, 18.448], [-0.423, 0.957, 18.414], [-4.794, 0.546, 19.232], [-2.606, 2.116, 19.199], [-6.994, 4.489, 19.224], [-11.407, 1.354, 19.272], [-9.208, 2.896, 19.245], [-13.603, 5.274, 19.238], [-0.424, 3.695, 19.252]]}, "structure_relaxed_in_r2scan": {"lattice_angstrom": [[0.0, 5.44, 0.0], [-15.386, 0.0, 0.0], [-3.033, 0.232, 37.504]], "species": ["W", "W", "W", "W", "W", "W", "W", "Ir", "Ir", "Ir", "Ir", "Ir", "Ir", "Ir", "Si", "Si", "Si", "Si", "Si", "Ir", "Si", "Si", "Si", "Ir", "Ir", "Si", "Ir", "Ir", "Ir", "Ir", "Si", "Si", "Ir", "Si", "Si", "Si", "Si", "Si", "Si", "Si", "Si", "Si", "Si", "Si", "Si", "Si", "Si", "Si", "Si", "Si", "Si", "Si", "Si", "Si", "Si", "Si", "Si", "Si", "Si", "Si", "Si", "Si", "Si", "Si", "Si", "Si", "Si", "Si", "Si", "Si", "Si", "Si", "Si", "Si", "Si", "Si", "Si", "Si", "Si", "Si", "Si", "Si", "Si", "Si", "Si", "Si", "Si", "Si", "Si", "Si", "Si", "Si", "Si", "Si", "Si", "Si", "Si", "Si", "Si", "Si", "Si", "Si", "Si", "Si", "Si", "Si", "Si", "Si", "Si", "Si", "Si", "Si", "Si", "Si", "Si", "Si", "Si", "Si", "Si", "Ir", "Si", "Si", "Si", "Si", "Si", "Si", "Si", "Si", "Si", "Si", "Si", "Si", "Si", "Si", "Ir", "Ir", "Ir", "Ir", "Ir", "Ir", "Ir", "Ir", "Ir", "Ir", "Ir", "Ir", "Ir", "Ir", "W", "W", "W", "W", "W", "W", "W", "W", "W", "W", "W", "W", "W", "W", "Ir", "Ir", "Ir", "Ir", "Ir", "Ir", "Ir", "Ir", "Ir", "Ir", "Ir", "Ir", "Ir", "Ir", "W", "W", "W", "W", "W", "W", "W"], "cartesian_positions_angstrom": [[-0.574, 3.829, -16.692], [-9.542, 3.052, -16.634], [-2.856, 2.23, -16.685], [-11.652, 1.558, -16.627], [-13.877, 5.44, -16.649], [-7.264, 4.636, -16.538], [-5.046, 0.679, -16.557], [-4.969, 3.344, -15.907], [-7.314, 2.012, -15.763], [-0.69, 1.141, -15.853], [-11.712, 4.293, -15.789], [-9.497, 0.392, -15.747], [-13.851, 2.602, -15.679], [-2.806, 4.869, -15.681], [-1.616, 2.988, -14.433], [-8.767, 3.938, -14.372], [-12.581, 0.889, -14.29], [-6.616, 0.408, -14.235], [-15.359, 4.994, -14.194], [-10.576, 2.275, -13.999], [-4.086, 0.714, -14.072], [-6.149, 3.49, -13.961], [-12.71, 3.687, -13.735], [-3.799, 2.973, -13.286], [-1.771, 0.81, -13.214], [-9.837, 0.229, -12.91], [-14.997, 2.959, -12.985], [-7.858, 2.271, -12.928], [-13.759, 0.158, -12.441], [-5.417, 5.087, -12.316], [-5.643, 2.047, -11.905], [-7.841, 4.522, -11.857], [-11.418, 4.046, -11.796], [-3.052, 4.746, -11.81], [-0.585, 4.725, -11.705], [-1.814, 2.577, -11.643], [-13.153, 2.355, -11.536], [-9.754, 2.532, -11.482], [-11.554, 5.229, -9.732], [-5.755, 1.372, -9.658], [-3.788, 0.049, -9.649], [-7.709, 5.436, -9.641], [-0.039, 0.085, -9.562], [-9.703, 1.233, -9.532], [-13.395, 1.258, -9.501], [-1.924, 1.513, -9.534], [-3.845, 4.112, -7.72], [-5.756, 2.734, -7.717], [-7.698, 4.051, -7.733], [-15.376, 4.075, -7.697], [-11.535, 4.048, -7.699], [-9.626, 2.688, -7.688], [-13.45, 2.709, -7.653], [-1.931, 2.783, -7.609], [-13.461, 1.35, -5.748], [-9.609, 1.346, -5.763], [-5.775, 1.373, -5.784], [-1.926, 1.351, -5.752], [-11.535, -0.01, -5.784], [-7.688, -0.014, -5.795], [-3.861, 0.012, -5.778], [0.006, 0.001, -5.772], [-11.539, 4.08, -3.846], [-7.693, 4.08, -3.846], [-3.846, 4.08, -3.846], [0.0, 4.08, -3.846], [-9.616, 2.72, -3.846], [-5.77, 2.72, -3.846], [-1.923, 2.72, -3.846], [-13.462, 2.72, -3.846], [-9.616, 1.36, -1.923], [-5.77, 1.36, -1.923], [-1.923, 1.36, -1.923], [-13.462, 1.36, -1.923], [-7.693, 0.0, -1.923], [-3.846, 0.0, -1.923], [0.0, 0.0, -1.923], [-11.539, 0.0, -1.923], [-7.693, 4.08, 0.0], [-3.846, 4.08, 0.0], [0.0, 4.08, 0.0], [-11.539, 4.08, 0.0], [-5.77, 2.72, 0.0], [-1.923, 2.72, 0.0], [-13.462, 2.72, 0.0], [-9.616, 2.72, 0.0], [-5.77, 1.36, 1.923], [-1.923, 1.36, 1.923], [-13.462, 1.36, 1.923], [-9.616, 1.36, 1.923], [-3.846, 0.0, 1.923], [0.0, 0.0, 1.923], [-11.539, 0.0, 1.923], [-7.693, 0.0, 1.923], [-3.846, 4.08, 3.846], [0.0, 4.08, 3.846], [-11.539, 4.08, 3.846], [-7.693, 4.08, 3.846], [-1.923, 2.72, 3.846], [-13.462, 2.72, 3.846], [-9.616, 2.72, 3.846], [-5.77, 2.72, 3.846], [-1.939, 1.384, 5.787], [-13.464, 1.323, 5.762], [-9.6, 1.34, 5.758], [-5.775, 1.342, 5.743], [-0.021, 0.009, 5.755], [-11.526, -0.017, 5.776], [-7.676, -0.021, 5.784], [-3.856, 0.02, 5.759], [-5.752, 2.639, 7.686], [-13.532, 2.724, 7.627], [-9.562, 2.713, 7.655], [-7.648, 4.051, 7.715], [-0.099, 4.143, 7.702], [-11.565, 3.985, 7.66], [-3.939, 4.128, 7.689], [-2.029, 2.763, 7.704], [-5.343, 1.692, 9.799], [-14.777, 2.483, 9.613], [-11.403, 5.418, 9.49], [0.02, 0.151, 9.535], [-9.538, 1.337, 9.538], [-4.311, 4.917, 9.866], [-7.845, 5.033, 9.839], [-12.49, 1.935, 9.916], [-1.836, 1.652, 9.755], [-6.044, 2.987, 11.477], [-3.487, 3.61, 11.502], [-10.282, 4.711, 11.593], [-12.565, 3.532, 11.706], [-14.541, 1.494, 11.692], [-1.524, 5.315, 11.534], [-8.205, 1.369, 11.664], [-14.686, 4.536, 11.668], [-6.094, 5.478, 11.414], [-8.168, 3.759, 11.844], [-3.562, 1.198, 11.405], [-1.342, 2.847, 11.802], [-12.347, 0.47, 11.866], [-10.456, 2.316, 11.565], [-4.81, 3.31, 13.446], [-9.218, 0.251, 13.577], [-13.58, 2.496, 13.6], [-0.417, 0.908, 13.617], [-2.623, 4.811, 13.548], [-6.966, 1.776, 13.601], [-11.366, 4.043, 13.721], [-2.603, 2.15, 14.314], [-13.582, 5.234, 14.404], [-4.791, 0.562, 14.318], [-7.006, 4.475, 14.346], [-9.187, 2.896, 14.41], [-11.392, 1.344, 14.44], [-0.386, 3.67, 14.381], [-5.909, 2.526, 16.023], [-3.708, 4.046, 15.995], [-8.094, 0.97, 16.031], [-12.491, 3.284, 16.092], [-10.295, 4.866, 16.094], [-14.693, 1.706, 16.037], [-1.509, 0.154, 16.008], [-3.709, 1.343, 16.758], [-1.504, 2.89, 16.764], [-5.891, 5.233, 16.781], [-10.295, 2.129, 16.86], [-8.095, 3.685, 16.804], [-12.493, 0.567, 16.855], [-14.699, 4.454, 16.825], [-4.807, 3.274, 18.478], [-2.607, 4.835, 18.422], [-7.003, 1.723, 18.477], [-11.386, 4.072, 18.536], [-9.2, 0.175, 18.523], [-13.602, 2.52, 18.498], [-0.408, 0.958, 18.468], [-4.786, 0.527, 19.264], [-2.606, 2.093, 19.184], [-6.993, 4.494, 19.235], [-11.395, 1.346, 19.322], [-9.191, 2.871, 19.304], [-13.6, 5.262, 19.272], [-0.425, 3.692, 19.287]]}}], "notes_on_the_results": {"notes": ["at electron barriers under 0.11 eV the Fermi level is inside r²SCAN's own conduction band, whose electrons may hold the barrier up", "in all of its cells the two crystals have mixed, so the interface isn't abrupt: the barrier there is that of the mixed layer found, and not of the contact's own crystal and face, and the interface energy includes the heat of that reaction, as far as this thin cell and short search let it go", "the search could add or remove atoms at the chemical potentials given, as if from a reservoir, and the interface energy includes what that gained; had the two crystals been their only source, with pure elements left over, the same cells would give 0.35 J/m², or less if those elements reacted in turn"]}, "run_times": ["structure search with the learned potential PET-MAD, 11 runs (173 to 241 atoms): 809 to 1,964 s each on 16 vCPUs (AMD EPYC, Intel Xeon).", "r²SCAN relaxation in our DFT code, 3 runs (183 to 241 atoms): 596 to 1,182 s each on 16 vCPUs (AMD EPYC, Intel Xeon).", "r²SCAN single point in our DFT code (222 atoms): 2,675 s on 16 vCPUs (Intel Xeon).", "r²SCAN single point in our DFT code (241 atoms): 171 s on 60 vCPUs (Intel Xeon).", "r²SCAN single point in our DFT code (183 atoms): 176 s on 16 vCPUs (AMD EPYC)."]}